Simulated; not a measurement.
{"formula": "AcAl2AmO6", "space_group": "P4_2/ncm", "property": "refractive index and optical absorption", "method": {"name": "r²SCAN by independent particles, moved to HSE06's gap, without excitons, local fields, phonons or spin–orbit coupling", "program": "dft", "known_error": "In our test on PbTe, whose gap spin–orbit coupling nearly closes, this method falsely made it a solar cell of 28% efficiency."}, "notes": ["Spin–orbit coupling, which is left out, splits a partly filled f shell, and may change the gap and this spectrum markedly.", "The onsets share the error of HSE06's gap. We have no test on such magnets, and in our tests on four magnetic dioxides of actinides HSE06 missed the measured gap by 0.3 eV on average.", "The remaining notes are on the crystal's structure and ground state.", "Nearly all the compounds of Am from which the hull is built are copies of like elements' compounds, so a missing competing phase is likelier than usual.", "A partly filled 5f shell has several states in r²SCAN, and a calculation can end in one that is up to 0.1 eV per atom above the lowest, with another gap and another ranking of the magnetic orders. An order of the 5f electrons can distort a crystal far more here than it really does: in our tests it strained a cubic one by 3.5%. In our tests against measurement, r²SCAN bound trivalent americium too weakly, by about 0.8 eV for each Am atom, and tetravalent by 0.4. So it can make americium divalent where it really isn't.", "The ground state's moments on americium are the spins alone, without the orbital moments that spin–orbit coupling brings. In trivalent americium, the usual kind, the orbital moment cancels the spin, so americium may really have no moment.", "r²SCAN puts the filled 5f levels of americium too high and the empty ones too low, so the real gap may be much wider than r²SCAN's, as it was by 1.5 to 2 eV in our tests of three dioxides.", "r²SCAN can choose the wrong magnetic order, or give one to a crystal that really has none."], "caution": "Some of these results are doubtful; see the notes after them.", "values": {"refractive_index_at_long_wavelengths": 2.09, "electronic_permittivity": 4.36, "refractive_index_at_589_nm": 2.2, "refractive_index_at_589_nm_by_polarisation": {"across c": 2.21, "along c": 2.2}, "birefringence_at_long_wavelengths": 0.002, "birefringence_at_589_nm": 0.01, "abbe_number": null, "onset_of_direct_absorption_at_1_per_μm_eV": 2.9, "onset_above_band_gap_eV": 0.39, "onset_of_direct_absorption_at_10_per_μm_eV": 2.97, "direct_absorption_at_589_nm_per_μm": 0, "efficiency_of_an_ideal_solar_cell_0.5_μm_thick_by_direct_absorption_percent": 5.0}, "structure": {"origin_choice": 2, "cell": {"a": 5.369, "c": 15.341}, "sites": [["Al", "4a", 0.75, 0.25, 0], ["Al", "4b", 0.75, 0.25, 0.75], ["Ac", "4e", 0.25, 0.25, 0.1252], ["Am", "4e", 0.25, 0.25, 0.3779], ["O", "4c", 0, 0, 0.5], ["O", "4d", 0, 0, 0], ["O", "8f", 0.75, 0.25, 0.1253], ["O", "8i", 0.0368, 0.0368, 0.2559]], "relaxed_in": "r²SCAN", "starting_structure": "a guess, made by putting other elements into another crystal's structure, with its cell estimated from like compounds, by learned potentials and a fit to DFT's volumes"}, "ground_state": {"method": "r²SCAN", "program": "dft", "energy_above_hull_meV_per_atom": 25, "magnetic_order": "ferromagnetic"}, "notes_on_the_results": {"notes": ["Spin–orbit coupling takes much of r²SCAN's gap, so this spectrum, which lacks it, may be far from the real one.", "Every transition is moved up by 2.44 eV, which makes the least direct gap 2.80 eV, as in HSE06. The band gap in HSE06 is 2.51 eV, and without phonons nothing is absorbed between the two.", "The transition across r²SCAN's least direct gap, at Γ, is forbidden or nearly so: its Kane energy 2|p|²/m is under 0.01 eV. No transition at that point up to 3.0 eV higher has a mean Kane energy of 1 eV.", "Some polarisation reaches 1 per μm at 2.88 eV, and at 2.97 eV all of them do, a spread of 0.09 eV. By axis, it is first reached at 2.88 eV across c and 2.97 eV along c.", "Up to 10 eV, the mean ε₂, smoothed by 0.1 eV, has peaks of 6.4 at 3.2 eV and 0.47 at 5.3 eV.", "The mean index rises by 0.1612 from 656 to 486 nm, for an Abbe number of 7.5, which doesn't count, since with phonons the crystal would absorb some of that light across its indirect gap.", "Sunlight (AM1.5G) offers 6.0 mA/cm² above the band gap of 2.51 eV, of which a film 500 nm thick on a mirror, with no reflection at its front, absorbs 2.5 by direct transitions. With only the radiative loss of a perfect absorber with that gap, a film's efficiency would be 5.0%. That is as uncertain as the absorption near the edge.", "The shift exceeds the gap that it corrects, so the strength of the absorption near the edge is uncertain. Where that absorption is strong, the index is uncertain too, even at long wavelengths. In a magnet one shift for all transitions is crude, and those within an ion's own shell, which colour many such crystals, are missing. With Am, spin–orbit coupling could lower the edge by anything from almost nothing to about 1.2 eV, and no value from this spectrum is corrected for that. If p, d or f levels of Am form a band edge, spin–orbit coupling mixes them, which can brighten a weak or forbidden transition, though not one that parity forbids, and can shrink the spread between polarisations. r²SCAN misplaces the f levels of Am, so the transitions from or to them are unreliable.", "The remaining notes are on the crystal's structure and ground state.", "The crystal's relaxation began in space group Cm with 10 atoms in the primitive cell, and ended within 0.03 Å of the higher symmetry of space group P4_2/ncm."]}, "run_times": {"this_property": ["HSE06 single point with band energies, 2 runs (40 atoms, 9 k-points, bands at 1 k-point, spin-polarised): 5.5 to 7.7 min each on 32 vCPUs (Intel Xeon).", "PBEsol+U single point, 2 runs (40 atoms, 9 k-points, spin-polarised): 90 s to 2.1 min each on 4 vCPUs (Intel Xeon).", "PBEsol+U search for the lowest filling of the orbitals (40 atoms, 9 k-points, spin-polarised, light settings): 6.6 min on 4 vCPUs (Intel Xeon).", "r²SCAN single point with independent-particle optics, 2 runs (40 atoms, 196 k-points, spin-polarised): 9.8 min (1 k-point for the optics, 141 empty bands) and 93 min (199 empty bands, k·p interpolation between the k-points) on 16 vCPUs.", "Together these used 35 vCPU-hours."]}}